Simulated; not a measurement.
{"formula": "Sc5Al3", "space_group": "I4/mmm", "property": "relaxed structure and formation energy", "method": {"name": "r²SCAN", "program": "dft", "known_error": "On alloys and other crystals with few anions or none in our tests, it missed measured formation enthalpies by 0.05 eV per atom and volumes by 1.5% on average. Its competing phases and elements may have used any of our builds. Put on one zero, their energies agreed within 0.13 meV per atom in nine of ten, but about one magnetic run in fifty ended in another state."}, "notes": ["The hull is built from a list of measured and predicted phases of these elements, in the same method. Most of those were relaxed by a learned potential and then loosely by DFT, which in a few left the potential's cell as it was.", "In our tests the cohesive energies of 22 transition metals missed by 0.4 eV per atom on average, and a compound carries its elements' errors in proportion.", "The states at the Fermi level are averaged over about 0.1 eV.", "A label such as Sc1 counts that element's sites, in the structure's order.", "The formation energy is relative to hcp Sc (ferromagnetic in r²SCAN, unlike the real metal; the moments lower that metal by about 40 meV per Sc atom) and fcc Al.", "r²SCAN can give a metal moments that are too large, or that the real one lacks, and can choose the wrong order."], "values": {"formation_energy_eV_per_atom": -0.361, "energy_above_hull_meV_per_atom": 41, "cohesive_energy_eV_per_atom": 4.23, "band_gap_eV": 0.0, "states_at_fermi_level_per_eV_per_atom": 0.51, "unenhanced_sommerfeld_coefficient_mJ_per_K2_per_mol_of_atoms": 1.21, "density_g_per_cm3": 3.07, "volume_Å3_per_atom": 20.68, "magnetic_order": "antiferromagnetic", "kind_of_order_is_decided_in_this_method": true, "net_moment_μB_per_formula_unit": 0.0, "dimensions_of_bonding": 3, "is_polar": false, "nearest_neighbours_Å": {"Sc–Al": 2.92, "Sc–Sc": 3.1}, "neighbours": {"Sc1": "8 Sc at 3.10 Å and 4 Al at 3.25 Å [cuboctahedron]", "Sc2": "6 Al (2 at 2.92, 2 at 2.96 and 2 at 3.10 Å) and 7 Sc (2 at 3.10, 4 at 3.25 and 1 at 3.67 Å)", "Al1": "12 Sc (8 at 3.10 and 4 at 3.25 Å) [cuboctahedron]", "Al2": "8 Sc (4 at 2.92 and 4 at 2.96 Å) and 4 Al at 3.25 Å [distorted cuboctahedron]"}, "lowest_mixture_of_other_formulas": [{"formula": "Sc2Al", "space_group": "P6_3/mmc", "share_of_atoms": 0.75, "formation_energy_eV_per_atom": -0.376, "structure_is_from": "the Materials Project"}, {"formula": "ScAl", "space_group": "Pbam", "share_of_atoms": 0.25, "formation_energy_eV_per_atom": -0.479, "structure_is_from": "OQMD"}], "energy_above_that_mixture_meV_per_atom": 41}, "structure": {"cell": {"a": 4.592, "c": 15.693}, "sites": [["Sc", "2a", 0, 0, 0], ["Sc", "8g", 0, 0.5, 0.1332], ["Al", "2b", 0, 0, 0.5], ["Al", "4e", 0, 0, 0.2479]], "relaxed_in": "r²SCAN", "before_relaxation": {"source": "a calculated one from the Alexandria database", "space_group": "I4/mmm", "cell": {"a": 4.383, "c": 17.143}, "sites": [["Sc", "2a", 0, 0, 0], ["Sc", "8g", 0, 0.5, 0.1332], ["Al", "2b", 0, 0, 0.5], ["Al", "4e", 0, 0, 0.2507]]}}, "notes_on_the_results": {"notes": ["DFT reaches this structure both by itself and after a learned potential has taken the relaxation's first steps. No distortion of lower symmetry was looked for, except any that an order of spins or orbitals brings, so the crystal may be unstable against one.", "Another structure of this formula, one built by analogy with a form of Sc₅Ga₃, in space group C2/m, lies 14 meV per atom above the crystal."]}, "run_times": {"relaxation_and_ground_state": ["The learned potential PET-MAD, first guess at the structure, which DFT may not use (8 atoms): 17 s on 4 vCPUs (AMD EPYC).", "r²SCAN single point, 20 runs (8 atoms): from 6 s (288 k-points, light settings) to 55 s (288 k-points, spin-polarised, light settings) on 4 vCPUs, summing to 6.6 min.", "r²SCAN single point, 12 runs (spin-polarised): from 5 s (16 atoms, 196 k-points, light settings) to 15 s (32 atoms, 72 k-points, light settings) on 16 vCPUs, summing to 2.1 min.", "r²SCAN relaxation, 5 runs (spin-polarised): from 8 s (8 atoms, 243 k-points, 2 steps) to 58 s (16 atoms, 144 k-points, 9 steps) on 16 vCPUs, summing to 2.1 min.", "r²SCAN relaxation (8 atoms, 100 k-points, spin-polarised, 6 steps): 29 s on 4 vCPUs (Intel Xeon).", "r²SCAN single point with band energies (16 atoms, 256 k-points, bands at 85 k-points, spin-polarised): 21 s on 16 vCPUs (AMD EPYC).", "Together these used 1.7 vCPU-hours."]}}